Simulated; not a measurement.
{"formula": "Ta5Ir4Pd", "space_group": "P4/mmm", "property": "orbital make-up of the electronic states", "method": {"name": "r²SCAN, with Löwdin's projections of the states", "program": "our DFT code", "known_error": "In our tests on 61 crystals, our DFT code and VASP agreed within 0.05 eV on a centre and 1 point on a share nine times in ten, but another choice of orbitals often changes a share by 10 to 60% of itself, and typically moves a centre by 0.1 eV, or by 0.3 for an early metal's d and 0.7 for a metal's p."}, "notes": ["Our DFT code projects the states on free atoms' orbitals, made orthogonal by Löwdin's method, and our own script averages over energy, so counts and shares are approximate.", "A shell's centre is the mean energy of the middle 80% of its filled states, over all its element's atoms, and its marks are the means around their 10% and 90% points. Its count includes its share of the bonds, so a formally empty shell has one too.", "Energies are from the Fermi level, and states are counted down to −12 eV, or −17 for Ta 5d. A shell may have gaps between its marks, so its centre is a mean and needn't be a level. Weight in a distant band can pull a mark far out, and the centre too.", "Densities of states are of both spins, and are converged to about 5%, except beside narrow peaks and in dips. Those at the Fermi level are averaged over about 0.1 eV, so beside a steep edge they take in its tail.", "The rest of the states lies in shells that aren't named, such as most elements' outer s, or in no orbital, as between the atoms. Most metals' empty p shells aren't projected on, so their neighbours' counts and shares take in part of that weight.", "These states are calculated without spin–orbit coupling, which would split Ir 5d and Ta 5d."], "values": {"filled_shells": {"Ta 5d": {"electrons_per_atom": 3.9, "centre_eV": -2.83, "lower_mark_eV": -5.7, "upper_mark_eV": -0.4}, "Ir 5d": {"electrons_per_atom": 7.9, "centre_eV": -3.44, "lower_mark_eV": -5.6, "upper_mark_eV": -1.2}, "Pd 4d": {"electrons_per_atom": 9.2, "centre_eV": -3.94, "lower_mark_eV": -5.4, "upper_mark_eV": -2.2}}, "states_at_the_fermi_level_per_eV_per_atom": 0.69, "mean_states_per_eV_per_atom_in_ranges_from_the_fermi_level": {"−1.5 to 0 eV": 0.85, "−0.3 to 0 eV": 0.71, "0 to 0.3 eV": 0.69, "0 to 1.5 eV": 0.54}, "shares_at_the_fermi_level_percent": {"Ta 5d": 64, "Ir 5d": 21, "Pd 4d": 3, "the rest": 12}, "states_at_the_fermi_level_per_eV_per_atom_of_its_element": {"Ta 5d": 0.88, "Ir 5d": 0.36, "Pd 4d": 0.23}}, "structure": {"cell": {"a": 2.853, "c": 19.524}, "sites": [["Ta", "1a", 0, 0, 0], ["Ta", "2g", 0, 0, 0.1981], ["Ta", "2g", 0, 0, 0.3952], ["Ir", "2h", 0.5, 0.5, 0.0984], ["Ir", "2h", 0.5, 0.5, 0.2977], ["Pd", "1d", 0.5, 0.5, 0.5]], "relaxed_in": "r²SCAN", "starting_structure": "a calculated one from the Alexandria database"}, "ground_state": {"method": "r²SCAN", "program": "our DFT code", "energy_above_hull_meV_per_atom": 37, "magnetic_order": "none"}, "notes_on_the_results": {"notes": ["Within 1.5 eV of the Fermi level the density of states, per eV and atom and averaged over about 0.1 eV, is highest (1.01) at −0.85 eV. Within 1.5 eV of the Fermi level it is lowest (0.37) at +1.00 eV."]}, "run_times": {"this_property": ["Our DFT code, r²SCAN single point with density of states (10 atoms, 432 k-points, 2,116-point k-mesh for the density of states): 25 s on 16 vCPUs (AMD EPYC)."]}}